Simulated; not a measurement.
{"formula": "Cu7Si", "space_group": "Fm-3m", "property": "electron–phonon coupling and superconductivity", "method": {"name": "Harmonic phonons and their coupling to the electrons by linear response in r²SCAN, without spin–orbit coupling, and then the isotropic Eliashberg equations, with an assumed μ* of 0.13, the conventional value (arXiv:cond-mat/9604124), which we take at the phonons' root mean square energy", "program": "dft", "known_error": "In our tests on 39 superconductors it gave 0.3 to 5.5 times the measured transition temperature, and typically 1.3 times, on 20 its λ was typically 1.5 times the value inferred from experiment, and a few metals that hardly superconduct, or don't, got transitions of up to 12 K."}, "notes": ["The mesh of phonons stands for a supercell 12 Å wide. The electrons' smearing of 0.4 eV, with which the phonons were calculated, can hide a weak charge-density wave. For the sums over the Fermi surface, the phonons and their coupling were interpolated onto a much denser mesh.", "A transition temperature of zero means that none was found down to 0.1 K."], "caution": "Some of these results are doubtful; see the notes after them.", "values": {"electron_phonon_coupling_lambda": 0.2, "lambda_by_the_element_that_moves": {"Cu": 0.16, "Si": 0.05}, "three_lowest_branches_share_of_lambda_percent": 19, "most_strongly_coupled_share_of_the_zone_that_gives_half_of_lambda_percent": 44, "superconducting_temperature_K": 0.0, "superconducting_temperature_at_other_mu_star_K": {"0.10": 0, "0.16": 0}, "superconducting_temperature_anisotropic_K": 0.0, "sommerfeld_coefficient_with_phonon_enhancement_mJ_per_K2_per_mol_of_formula_units": 4.9, "states_of_both_spins_at_fermi_level_per_eV_per_atom": 0.21, "plasma_energy_eV": 6.1, "root_mean_square_fermi_speed_1e6_m_per_s": 0.88, "coupling_weighted_logarithmic_mean_phonon_energy_meV": 20, "coupling_weighted_root_mean_square_phonon_energy_meV": 24, "lambda_times_mean_square_phonon_energy_meV2": 110, "phonon_energy_below_which_half_of_lambda_lies_meV": 21, "highest_phonon_energy_meV": 36}, "structure": {"cell": {"a": 7.167}, "sites": [["Cu", "4a", 0, 0, 0], ["Cu", "24d", 0, 0.25, 0.25], ["Si", "4b", 0.5, 0.5, 0.5]], "relaxed_in": "r²SCAN", "starting_structure": "a calculated one from the Alexandria database"}, "ground_state": {"method": "r²SCAN", "program": "dft", "energy_above_hull_meV_per_atom": 12, "magnetic_order": "none"}, "notes_on_the_results": {"notes": ["The density of states is averaged over much less than 0.1 eV, and a mean over that range differs from it.", "With an eighth of the points on the mesh for the Fermi surface, λ comes out 3% lower. The full mesh's density of states is within 3% of the converged one. The phonons' own mesh wasn't refined. At q = (0.5, 0.5, 0.5) in the reciprocal axes of the cell that is given, where a distortion would double the primitive cell, the phonons are merely interpolated, so an instability there could be missed."]}, "run_times": {"this_property": ["r²SCAN single point, 2 runs (8 atoms): 8 s (5×5×5 k-mesh) and 11 s (1,024 k-points) on 4 vCPUs (Intel Xeon).", "r²SCAN relaxation (8 atoms, 432 k-points, 2 steps): 10 s on 4 vCPUs (Intel Xeon).", "r²SCAN DFPT electron–phonon coupling with its ground state, Boltzmann resistivity and Eliashberg equations (8 atoms, 432 k-points, 16-point q-mesh, 8,192-point fine k- and q-mesh): 15 min on 60 vCPUs (Intel Xeon).", "Together these used 15 vCPU-hours."]}}